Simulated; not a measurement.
{"material": "amorphous Zr₀.₉Al₀.₁O₁.₉₅ on monolayer WSe₂", "family": "amorphous insulators on monolayer channels", "design": {"channel": "WSe2", "host": "Zr", "guest": "Al", "share": 0.1, "nitrogen": 0}, "what": "one periodic stack of amorphous Zr₀.₉Al₀.₁O₁.₉₅ and monolayer WSe₂, with two interfaces", "formula": "Al4W12Zr36H8O82Se24", "method": "A stack is periodic, with one perfect trigonal prismatic sheet of 12 formula units between the two faces of a film of the insulator. The film was melted and quenched alone by the learned potential PET-MAD, with every mass set to 25 u, and four hydrogens on each face, which extra anions balance (two H₂O in an oxide). Restraints kept it within 21 Å, the anions apart, and each hydrogen on an anion near its face. That potential, with D3's dispersion, laid the sheet on the film and set the stack's height. Then r²SCAN+rVV10 relaxed its atoms for up to about eight steps at Γ, and r²SCAN at one other k-point lined up the sheet and the film's middle by the potentials at their atoms. The insulator's edges are medians over 6 cells of the glass alone, which PET-MAD quenched and r²SCAN relaxed. They are from PBE0 with 1/ε∞ of exact exchange, in one snapshot of PET-MAD's zero-point and 300 K vibrations. The sheet is cut from the 2H crystal, as r²SCAN+rVV10 relaxes that. Its edges are the free sheet's in HSE06, each moved as spin–orbit coupling moves r²SCAN's. The code is our DFT code, but for the crystal, the spin–orbit shifts and the glass's ε∞, which are VASP's.", "check_against_measurements": {"summary": "This method failed its check, against 20 barriers for holes by photoemission on MoS₂ and WS₂ of one or more layers. A change of insulator was 1.31 eV off (root mean square), where 0.5 was allowed and predicting no change gives 1.28. The values were 1.0 eV off, and the worst, one each of TiO₂ and ZnO, 2.5 eV. Three changes of channel on silica were 0.95 eV off, against 0.57. Six conduction edges by internal photoemission were from 0.4 eV too low to 1.4 eV too high. These figures are from before hydrogen was tethered to the anions in the melt. The channel's gap, which the barrier for electrons subtracts, is unchecked, as are the density, the permittivity and the bonds.", "properties": {}}, "caveats": ["The barriers rest on the dipoles of the film's faces, which the potential and the assumed amount of hydrogen set, and the standard errors leave that out. The potential feels no long-range field, and nothing keeps a film unpolarised. So a stack's barriers are for the film's middle, between faces whose own can differ by 2 eV. An insulator that is grown on a sheet may meet it quite differently, and its screening of the sheet's gap isn't included.", "A stack has a gap if r²SCAN gives it over 0.3 eV at its one k-point. The others are averaged in, and the mean is unsound if they are the majority.", "By our own rule, a cell is partly crystallised if its cations' strongest Bragg peak is over half a perfect crystal's. Glassy ones have 0.15 to 0.4 of it, and some lie between.", "The hybrid's gaps of these glasses can miss those of real films by about 2 eV either way. Silica's is 9.9 eV against a measured 8.9 (Afanas'ev and Stesmans, 2000).", "The quick quench leaves defects in some films, such as molecules of water, or silicon with under four anions."], "this_stack": {"electron_barrier_ev": 1.237, "hole_barrier_ev": 2.645, "r2scan_gap_at_one_k_point_ev": 2.292}, "mean_of_all_stacks": {"electron_barrier_ev": 1.138, "hole_barrier_ev": 2.744, "percent_with_a_gap": 100.0}, "partly_crystallised": false, "strongest_bragg_peak_of_the_cations": 0.227, "closest_pair_across_without_hydrogen": {"atoms": "Se–O", "angstrom": 3.0}, "hydrogens_on_no_anion": 0, "oxygens_with_two_or_more_hydrogens": 0, "quench_ps": 13.8, "structure_from_learned_potential": {"lattice_angstrom": [[11.424, 0.0, 0.0], [-5.712, 9.894, 0.0], [0.0, 0.0, 24.463]], "sites_fractional": [["W", 0.1724, 0.6698, 0.0649], ["Se", 0.8407, 0.3373, 0.9979], ["Se", 0.8395, 0.3375, 0.1337], ["W", 0.3402, 0.0049, 0.0649], ["Se", 0.0063, 0.6709, 0.9973], ["Se", 0.0071, 0.6702, 0.1336], ["W", 0.1724, 0.1694, 0.0668], ["Se", 0.841, 0.8384, 0.9978], ["Se", 0.84, 0.8368, 0.134], ["W", 0.3402, 0.5042, 0.066], ["Se", 0.0066, 0.171, 0.9995], ["Se", 0.006, 0.1706, 0.1346], ["W", 0.5083, 0.8372, 0.0648], ["Se", 0.1731, 0.5028, 0.9978], ["Se", 0.1737, 0.5051, 0.1337], ["W", 0.5071, 0.3364, 0.066], ["Se", 0.1721, 0.0039, 0.9978], ["Se", 0.1739, 0.0029, 0.134], ["W", 0.6737, 0.6719, 0.0653], ["Se", 0.3396, 0.335, 0.9993], ["Se", 0.3405, 0.3374, 0.1341], ["W", 0.8398, 0.0037, 0.0663], ["Se", 0.5064, 0.6694, 0.9973], ["Se", 0.5072, 0.6714, 0.1335], ["W", 0.6735, 0.1706, 0.0656], ["Se", 0.3404, 0.8374, 0.9971], ["Se", 0.3408, 0.8372, 0.1311], ["W", 0.8409, 0.5043, 0.0655], ["Se", 0.5075, 0.1711, 0.9973], ["Se", 0.5067, 0.17, 0.1336], ["W", 0.0067, 0.8369, 0.066], ["Se", 0.6733, 0.5035, 0.9977], ["Se", 0.6735, 0.5055, 0.1325], ["W", 0.0067, 0.3376, 0.0663], ["Se", 0.6748, 0.0048, 0.9974], ["Se", 0.6725, 0.0037, 0.1336], ["O", 0.5258, 0.1979, 0.3385], ["O", 0.698, 0.3818, 0.7672], ["O", 0.5985, 0.4434, 0.5623], ["Zr", 0.636, 0.7741, 0.6243], ["O", 0.831, 0.912, 0.6495], ["Zr", 0.9752, 0.025, 0.481], ["Zr", 0.7135, 0.3741, 0.3216], ["O", 0.0562, 0.3502, 0.3814], ["O", 0.3485, 0.0797, 0.4804], ["Zr", 0.8059, 0.5584, 0.5791], ["O", 0.0363, 0.201, 0.6563], ["O", 0.5435, 0.6547, 0.5521], ["O", 0.151, 0.9575, 0.6361], ["O", 0.0441, 0.9052, 0.3183], ["O", 0.9066, 0.4271, 0.7097], ["Zr", 0.5026, 0.2362, 0.5305], ["Zr", 0.1955, 0.8827, 0.4835], ["Zr", 0.1483, 0.2457, 0.5779], ["O", 0.1587, 0.6925, 0.4599], ["O", 0.5516, 0.6924, 0.3286], ["Zr", 0.6842, 0.6824, 0.4866], ["O", 0.7895, 0.6386, 0.3026], ["O", 0.5611, 0.5816, 0.668], ["Zr", 0.6009, 0.5044, 0.7423], ["O", 0.4991, 0.3247, 0.6994], ["O", 0.7801, 0.7246, 0.5744], ["O", 0.2862, 0.2699, 0.3926], ["Zr", 0.4894, 0.0901, 0.4179], ["O", 0.3153, 0.6421, 0.5349], ["O", 0.9474, 0.7133, 0.6393], ["O", 0.0805, 0.369, 0.5589], ["Zr", 0.9262, 0.7255, 0.3614], ["O", 0.277, 0.8462, 0.5505], ["Zr", 0.3527, 0.0585, 0.8118], ["Zr", 0.4662, 0.3941, 0.6252], ["O", 0.2495, 0.613, 0.8395], ["O", 0.3171, 0.6873, 0.3621], ["Zr", 0.8777, 0.3837, 0.7905], ["O", 0.7891, 0.5762, 0.4905], ["O", 0.5486, 0.3007, 0.4456], ["Zr", 0.1423, 0.046, 0.3708], ["Al", 0.4618, 0.372, 0.4083], ["Zr", 0.6913, 0.2779, 0.6891], ["O", 0.0409, 0.9014, 0.4264], ["O", 0.3229, 0.454, 0.6047], ["Al", 0.6521, 0.6163, 0.3427], ["Zr", 0.4644, 0.8406, 0.5235], ["Zr", 0.5352, 0.8302, 0.3884], ["O", 0.7932, 0.1918, 0.743], ["O", 0.8148, 0.2204, 0.8526], ["O", 0.9786, 0.0633, 0.5654], ["O", 0.4919, 0.205, 0.6118], ["O", 0.0183, 0.1173, 0.4003], ["Al", 0.2087, 0.2197, 0.8691], ["O", 0.4755, 0.5204, 0.7921], ["Zr", 0.2883, 0.5648, 0.6614], ["Zr", 0.9648, 0.8938, 0.602], ["O", 0.805, 0.2674, 0.329], ["Zr", 0.1951, 0.7137, 0.7909], ["O", 0.1907, 0.2577, 0.7997], ["O", 0.3439, 0.9068, 0.6543], ["O", 0.2748, 0.8499, 0.255], ["O", 0.2685, 0.0962, 0.7441], ["O", 0.0846, 0.6831, 0.354], ["Zr", 0.9622, 0.1764, 0.8189], ["Zr", 0.7451, 0.1409, 0.5452], ["O", 0.1229, 0.7318, 0.7116], ["O", 0.0341, 0.1295, 0.8813], ["O", 0.4455, 0.7448, 0.6408], ["O", 0.2821, 0.9841, 0.3826], ["Zr", 0.9156, 0.611, 0.7133], ["O", 0.796, 0.8745, 0.4876], ["O", 0.1905, 0.8657, 0.8413], ["O", 0.5343, 0.7553, 0.4624], ["Zr", 0.1547, 0.7717, 0.6241], ["O", 0.3221, 0.665, 0.7371], ["O", 0.0034, 0.626, 0.5578], ["Zr", 0.4605, 0.8811, 0.709], ["Zr", 0.1097, 0.5443, 0.5301], ["O", 0.142, 0.2237, 0.4905], ["O", 0.8337, 0.5054, 0.3822], ["O", 0.8572, 0.1367, 0.4818], ["O", 0.7019, 0.2091, 0.4271], ["O", 0.2829, 0.3979, 0.8818], ["Al", 0.1564, 0.3004, 0.4243], ["Zr", 0.1631, 0.2047, 0.7174], ["O", 0.3734, 0.8969, 0.7802], ["O", 0.05, 0.372, 0.8017], ["O", 0.7457, 0.4664, 0.6541], ["O", 0.2496, 0.4095, 0.7163], ["O", 0.5213, 0.0967, 0.7097], ["O", 0.6465, 0.9165, 0.6975], ["O", 0.4317, 0.8996, 0.4478], ["O", 0.9825, 0.5879, 0.7963], ["Zr", 0.2847, 0.4824, 0.7989], ["Zr", 0.3516, 0.0889, 0.6693], ["Zr", 0.3746, 0.503, 0.5151], ["O", 0.2367, 0.4766, 0.4521], ["Zr", 0.2785, 0.8341, 0.3325], ["Zr", 0.8365, 0.0889, 0.6855], ["O", 0.9629, 0.0818, 0.7499], ["O", 0.3549, 0.3025, 0.5459], ["O", 0.7181, 0.3945, 0.2419], ["Zr", 0.8476, 0.1763, 0.3915], ["O", 0.5467, 0.1616, 0.8328], ["O", 0.5601, 0.4422, 0.3496], ["O", 0.2709, 0.2187, 0.6459], ["O", 0.7667, 0.1834, 0.6311], ["O", 0.9739, 0.4463, 0.464], ["O", 0.2954, 0.1349, 0.8711], ["O", 0.7223, 0.9811, 0.379], ["O", 0.1526, 0.591, 0.6244], ["O", 0.7367, 0.326, 0.5365], ["O", 0.4819, 0.9572, 0.3491], ["O", 0.7858, 0.6577, 0.7454], ["O", 0.0596, 0.9065, 0.5276], ["Zr", 0.1319, 0.5529, 0.4008], ["O", 0.498, 0.5042, 0.4553], ["O", 0.749, 0.7044, 0.4003], ["Zr", 0.786, 0.4124, 0.4569], ["O", 0.6413, 0.9295, 0.5694], ["O", 0.5543, 0.0754, 0.5218], ["H", 0.5218, 0.1235, 0.3176], ["H", 0.732, 0.4788, 0.2273], ["H", 0.4641, 0.6363, 0.3125], ["H", 0.2874, 0.8513, 0.216], ["H", 0.5973, 0.2454, 0.8119], ["H", 0.2747, 0.4433, 0.9134], ["H", 0.1199, 0.8613, 0.8639], ["H", 0.7157, 0.1698, 0.8524]]}, "structure_after_r2scan": {"lattice_angstrom": [[11.424, 0.0, 0.0], [-5.712, 9.894, 0.0], [0.0, 0.0, 24.463]], "sites_fractional": [["W", 0.1039, 0.6058, 0.0645], ["Se", 0.7712, 0.2733, 0.9972], ["Se", 0.771, 0.2739, 0.134], ["W", 0.2712, 0.9407, 0.0648], ["Se", 0.9372, 0.6065, 0.9967], ["Se", 0.9382, 0.6065, 0.1334], ["W", 0.1027, 0.1053, 0.0655], ["Se", 0.7714, 0.7741, 0.9973], ["Se", 0.7712, 0.7722, 0.1339], ["W", 0.2703, 0.4399, 0.0649], ["Se", 0.935, 0.1052, 0.998], ["Se", 0.9373, 0.1066, 0.1343], ["W", 0.4381, 0.7742, 0.065], ["Se", 0.1032, 0.4385, 0.9964], ["Se", 0.1047, 0.4405, 0.1334], ["W", 0.4388, 0.2733, 0.065], ["Se", 0.104, 0.9401, 0.9966], ["Se", 0.1045, 0.9397, 0.1336], ["W", 0.6048, 0.6059, 0.0652], ["Se", 0.2699, 0.271, 0.9976], ["Se", 0.2711, 0.2733, 0.1331], ["W", 0.7701, 0.9396, 0.0662], ["Se", 0.4386, 0.6074, 0.9973], ["Se", 0.4376, 0.6066, 0.1331], ["W", 0.6046, 0.1068, 0.0655], ["Se", 0.2711, 0.7737, 0.9963], ["Se", 0.2701, 0.7723, 0.1323], ["W", 0.7708, 0.44, 0.0653], ["Se", 0.4389, 0.1069, 0.9967], ["Se", 0.4378, 0.1069, 0.1336], ["W", 0.9382, 0.7734, 0.0652], ["Se", 0.6046, 0.4399, 0.9965], ["Se", 0.6044, 0.4397, 0.1337], ["W", 0.9375, 0.2732, 0.0657], ["Se", 0.6053, 0.9409, 0.9971], ["Se", 0.6032, 0.9397, 0.1341], ["O", 0.5294, 0.2036, 0.3435], ["O", 0.7165, 0.4109, 0.7641], ["O", 0.6126, 0.4712, 0.5611], ["Zr", 0.6592, 0.7977, 0.6239], ["O", 0.854, 0.933, 0.6495], ["Zr", 0.9926, 0.0371, 0.4792], ["Zr", 0.73, 0.3623, 0.3264], ["O", 0.0744, 0.3627, 0.382], ["O", 0.374, 0.0967, 0.4888], ["Zr", 0.8224, 0.5716, 0.5785], ["O", 0.0506, 0.216, 0.6566], ["O", 0.5578, 0.6803, 0.5518], ["O", 0.1676, 0.9705, 0.6342], ["O", 0.1182, 0.9165, 0.3202], ["O", 0.9191, 0.445, 0.7053], ["Zr", 0.5253, 0.2621, 0.531], ["Zr", 0.2211, 0.8971, 0.4854], ["Zr", 0.1554, 0.2616, 0.5772], ["O", 0.1789, 0.7073, 0.4599], ["O", 0.567, 0.7025, 0.3325], ["Zr", 0.7048, 0.698, 0.4857], ["O", 0.825, 0.6953, 0.3033], ["O", 0.5579, 0.6006, 0.6665], ["Zr", 0.6145, 0.525, 0.7407], ["O", 0.4984, 0.3449, 0.7003], ["O", 0.7957, 0.7411, 0.5748], ["O", 0.311, 0.2809, 0.3941], ["Zr", 0.5162, 0.1026, 0.426], ["O", 0.3237, 0.6412, 0.5328], ["O", 0.9629, 0.7265, 0.6383], ["O", 0.0603, 0.3648, 0.5602], ["Zr", 0.9515, 0.7398, 0.3627], ["O", 0.2987, 0.8537, 0.5517], ["Zr", 0.3684, 0.0774, 0.8101], ["Zr", 0.4768, 0.4107, 0.6245], ["O", 0.2673, 0.6333, 0.8362], ["O", 0.335, 0.7063, 0.3626], ["Zr", 0.8903, 0.398, 0.7867], ["O", 0.8148, 0.5973, 0.4908], ["O", 0.5728, 0.3178, 0.4468], ["Zr", 0.1766, 0.0623, 0.3735], ["Al", 0.4891, 0.3871, 0.4061], ["Zr", 0.7068, 0.2937, 0.6843], ["O", 0.0523, 0.9122, 0.4241], ["O", 0.3276, 0.4637, 0.6008], ["Al", 0.6774, 0.6363, 0.3433], ["Zr", 0.4812, 0.8346, 0.5281], ["Zr", 0.5449, 0.839, 0.3898], ["O", 0.8006, 0.2108, 0.74], ["O", 0.8321, 0.2401, 0.8498], ["O", 0.9914, 0.0762, 0.5637], ["O", 0.5167, 0.2309, 0.6133], ["O", 0.0436, 0.1302, 0.3981], ["Al", 0.2356, 0.2452, 0.8728], ["O", 0.496, 0.5486, 0.7912], ["Zr", 0.3234, 0.5902, 0.6602], ["Zr", 0.983, 0.9087, 0.6006], ["O", 0.8224, 0.2577, 0.3211], ["Zr", 0.2103, 0.733, 0.7888], ["O", 0.2092, 0.2781, 0.8018], ["O", 0.3587, 0.9264, 0.6548], ["O", 0.3283, 0.8891, 0.2571], ["O", 0.2794, 0.1117, 0.7424], ["O", 0.1006, 0.6853, 0.3526], ["Zr", 0.9852, 0.1992, 0.8236], ["Zr", 0.7771, 0.1639, 0.5441], ["O", 0.1356, 0.7473, 0.7105], ["O", 0.0623, 0.1642, 0.8869], ["O", 0.467, 0.7752, 0.6334], ["O", 0.3011, 0.9906, 0.3985], ["Zr", 0.9257, 0.6275, 0.7136], ["O", 0.8127, 0.8909, 0.4871], ["O", 0.2036, 0.8835, 0.8381], ["O", 0.5447, 0.7538, 0.4616], ["Zr", 0.1707, 0.7827, 0.6251], ["O", 0.344, 0.693, 0.7331], ["O", 0.0251, 0.6443, 0.5589], ["Zr", 0.479, 0.9052, 0.7078], ["Zr", 0.1207, 0.552, 0.5323], ["O", 0.1555, 0.2408, 0.4906], ["O", 0.8493, 0.5173, 0.3796], ["O", 0.8748, 0.1524, 0.4779], ["O", 0.7322, 0.2411, 0.4181], ["O", 0.3149, 0.4242, 0.8808], ["Al", 0.1764, 0.3119, 0.4226], ["Zr", 0.1803, 0.2256, 0.7182], ["O", 0.3902, 0.9167, 0.7791], ["O", 0.0649, 0.391, 0.7999], ["O", 0.7489, 0.4844, 0.6543], ["O", 0.2689, 0.4301, 0.7161], ["O", 0.5348, 0.1193, 0.709], ["O", 0.6641, 0.933, 0.696], ["O", 0.4591, 0.9122, 0.4554], ["O", 0.9964, 0.6036, 0.7936], ["Zr", 0.303, 0.5005, 0.7994], ["Zr", 0.3644, 0.1081, 0.6676], ["Zr", 0.3968, 0.5141, 0.5119], ["O", 0.2627, 0.4872, 0.4492], ["Zr", 0.2872, 0.8536, 0.3344], ["Zr", 0.8539, 0.1067, 0.6867], ["O", 0.9798, 0.1075, 0.7521], ["O", 0.3726, 0.3177, 0.5448], ["O", 0.7581, 0.4401, 0.2534], ["Zr", 0.8669, 0.1831, 0.3879], ["O", 0.5644, 0.184, 0.8291], ["O", 0.5882, 0.4609, 0.3483], ["O", 0.2805, 0.2323, 0.6438], ["O", 0.7818, 0.1993, 0.6311], ["O", 0.9956, 0.4646, 0.4637], ["O", 0.3136, 0.1519, 0.8701], ["O", 0.7358, 0.9881, 0.3808], ["O", 0.1793, 0.6069, 0.6249], ["O", 0.7699, 0.3645, 0.5394], ["O", 0.4914, 0.9704, 0.3558], ["O", 0.7976, 0.6833, 0.7399], ["O", 0.0794, 0.9245, 0.5258], ["Zr", 0.1556, 0.5673, 0.4009], ["O", 0.523, 0.5159, 0.4544], ["O", 0.7704, 0.714, 0.4031], ["Zr", 0.8092, 0.4323, 0.457], ["O", 0.6667, 0.9535, 0.5681], ["O", 0.5998, 0.1227, 0.5139], ["H", 0.5148, 0.1233, 0.3237], ["H", 0.7805, 0.5337, 0.2504], ["H", 0.4821, 0.6471, 0.3142], ["H", 0.272, 0.878, 0.2262], ["H", 0.6119, 0.2689, 0.8087], ["H", 0.3498, 0.482, 0.9123], ["H", 0.1371, 0.8787, 0.8636], ["H", 0.733, 0.1887, 0.8503]]}, "definitions": "The barrier for holes is the channel's valence edge less the insulator's, and that for electrons is the insulator's conduction edge less the channel's. By our own rule, the glass's valence edge passes over one filled level for every 20 anions, which in oxides usually puts it 0.2 to 0.7 eV under the highest, and with nitrogen can put it further. Its conduction edge passes over up to as many empty levels that are spread over fewer than ten atoms.", "run_times": ["r²SCAN and HSE06 on the channel in our DFT code, 2 runs (3 to 12 atoms): 24 to 45 s each on 16 vCPUs (AMD EPYC, Intel Xeon).", "melt, quench and vibrations of the glass with PET-MAD, 6 runs (103 atoms): 2,084 to 2,220 s each on 4 vCPUs (AMD EPYC).", "r²SCAN relaxation of the glass in our DFT code, 6 runs (103 atoms): 127 to 911 s each on 16 vCPUs (AMD EPYC, Intel Xeon).", "levels of the glass in our DFT code, once with HSE06 and twice with dielectric-dependent PBE0, 6 runs (103 atoms): 203 to 425 s each on 16 vCPUs (AMD EPYC, Intel Xeon).", "melt and quench of the film with PET-MAD, 16 runs (130 atoms): 946 to 2,653 s each on 4 vCPUs (AMD EPYC, Intel Xeon).", "relaxation of the sheet on the film with PET-MAD and D3, 16 runs (166 atoms): 270 to 628 s each on 4 vCPUs (AMD EPYC, Intel Xeon).", "r²SCAN+rVV10 relaxation of the stack in our DFT code, 16 runs (166 atoms): 73 to 210 s each on 16 vCPUs (AMD EPYC, Intel Xeon)."]}